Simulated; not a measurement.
{"defect": "a vacancy of O", "place": "1.1 Å into the amorphous Al₂O₃ from interface 2, the lower cation-terminated (001) face of InAs under Al₂O₃", "stack": "Al₂O₃ on In-terminated InAs(001)", "series": ["the O vacancy in a stack of Al₂O₃ on In-terminated InAs(001), by its depth at interface 2, the lower cation-terminated (001) face of InAs under Al₂O₃"], "model": "The clean cell has 256 atoms and is 12.2 × 12.2 Å in the plane. It repeats 16 Å of InAs and 13 Å of amorphous Al₂O₃, with no vacuum. The cell is a periodic stack of 16 Å of InAs(001), at its own r²SCAN lattice in the plane, and 13 Å of amorphous Al₂O₃, of about 3.2 g/cm³. The channel's two faces have 34 In–O and 2 In–H bonds. The film has just enough oxygen to close every shell. The learned potentials NEP89 and PET-MAD melted the film and cooled it over about 140 ps, with restraints that kept the faces' chosen bonds, the layers and a small dipole, and kept it from crystallising. It was chosen from several such quenches for a clean gap and a weak field in the channel, in r²SCAN. r²SCAN made and undid 24 defects in it, to let it settle, and relaxed its atoms and its period. A real interface has many local structures, and this is only one model.", "method": "Plane-wave PAW DFT in our DFT code, with waves that fade out about a cutoff of 510 eV and end at 561, the one k-point (¼, ¼, ¼) and 0.01 eV of Gaussian smearing. The meta-GGA r²SCAN and the screened hybrid HSE06 each relaxed all the atoms, at a fixed lattice. The learned potential PET-MAD, which knows no charge, relaxed 54 starts near this site and proposed 26 forms. Rough neutral single points, and then the relaxed states' orbitals, suggested which charges could be stable with the Fermi level between about -1.6 and 2.5 eV on HSE06's scale below. No charge past ±4 was tried, nor past ±2 in a cell that differs from the clean one only by an O atom or an added H. r²SCAN relaxed the likeliest forms, and some that were built by rule, with the charge +2, +1 or 0. In each charge that it held, it also relaxed any new form among the lowest two that another learned potential found from those forms and 32 or more distortions. That search had two rounds, whose starts and forms are counted together, repeats included. The second had more and other distortions, and handed up to twice as many forms to r²SCAN. HSE06 relaxed the lowest of them and further starts, with the charge +2, +1 or 0. Each charge's lowest state was then solved again, in every functional, with a free spin and a search for lower electronic states. A charge counts only if it stays at the defect. Its periodic images are removed by this study's own solution of Komsa and Pasquarello's model, with a Gaussian charge and a fitted dipole between layers of calculated permittivity, lined up at the far atoms. As a check, HSE06 relaxed each state again in a cell of twice the area, without that search. A layer's band edges are calculated apart, in the same functional on a k-mesh, and lined up by the potential at its inner atoms. They are the bulk material's, and lack a thin layer's confinement, though a monolayer's are those of the lone sheet. A crystal's have r²SCAN's shift from spin–orbit coupling, which nothing else has, and a glass's lie in the tails of its bands. No energy has vibrations or temperature.", "known_errors": "Against 10 measured levels of dangling bonds at Si and SiC under SiO₂, HSE06 was 0.58 eV off on average (28% of the gap). That failed our check, as it did no better between like cases than predicting no change. On Si its +1/0 levels were on average 0.31 eV too low (28%), and its 0/−1 levels 0.13 eV too high (12%). On SiC those of a C adatom over a second-layer C, which may not be the measured centre, were 2.01 eV too high (62%). Against 46 measured levels of main-group defects in bulk crystals, placed in the middle of such stacks' channels, HSE06 gave a value for 43, and was 0.13 eV off on average (7% of the gap). That missed our marks, but beat predicting no change between like cases. Against 24 measured levels of transition metals placed likewise, HSE06 was 0.18 eV off on average (13% of the gap). That passed our check. Against 9 measured levels in insulators, which are less surely assigned, HSE06 gave a value for 7, and was 0.54 eV off on average (8% of the insulator's calculated gap), mostly too low. That missed our marks, but beat predicting no change between like cases. Against 36 measured valence offsets at insulators, HSE06 was 0.73 eV off on average (36% of their size), mostly too low. That missed our marks, but beat predicting no change between like cases. HSE06's isotropic hyperfine couplings were a median of 22% from 9 measured ones. That missed our marks, but beat predicting no change between like cases. This stack's HSE06 barrier for holes from InAs into amorphous Al₂O₃, as a mean over its interfaces, is 0.59 eV (22%) under the median of 2 laboratories' measurements. This stack's HSE06 barrier for electrons from the valence edge of InAs into amorphous Al₂O₃, as a mean over its interfaces, is 0.10 eV (3%) under the median of 2 laboratories' measurements. A 4×4 k-mesh moved r²SCAN's formation energies of seven defects by up to 0.03 eV (about 1%) in a stack on Si that is 12 Å wide, and a Si vacancy's by 0.18 eV (about 5%) in one of 11 Å. The search for forms had one round unless the method says two, and it can miss a lower one, above all in a glass. After one round, a harder search put some charge over 0.1 eV lower in r²SCAN in 18 of 70 random defects, by 0.55 eV on average (19% of those formation energies) and up to 1.3. After two, a third round did so in 8 of 50 others, by 0.47 eV on average (23% of those formation energies) and up to 1.0. A state with fewer than two unpaired electrons had our DFT code's light search for lower electronic states, and its standard one lowered none of 180 such states. In 139 defects, VASP's r²SCAN levels on the same structures differed by 0.02 eV on average (0.8% of the first layer's HSE06 gap).", "notes": ["A cell of twice the area moves HSE06's energy of charge +2 by +0.23 eV, so the values aren't converged to better than that.", "In a cell of twice the area, charge +1 relaxed to other bonds, which is part of its change there.", "No vacancy was annealed. An ionic glass can close up around an ionised one, so charge +2 may reach lower forms, which would raise its levels. In two bulk cells of amorphous IGZO, anneals gained 0.5 to 0.9 eV, though much of that may have been the glass's own ageing.", "The defect may have further levels in its own layer's wider gap, since a charge whose orbital lies in the bands of InAs can't be kept on it here.", "At a level outside the gap of InAs, one of the two charges would in time give its carrier to those bands. It stays at the defect here, since this thin cell's gap is wider or its own atoms hold it."], "conventions": "Edges, levels and orbitals count from each functional's own valence edge of InAs, where that layer comes nearest to the defect. A formation energy has the Fermi level there, and exchanges atoms with O₂ molecules. Atoms keep their numbers in the clean stack. The near atoms' places count from the defect's centre, with z across the layers. Each is at its periodic image nearest that, so a bond may cross the cell's edge. An IAO charge is an atom's charge in our DFT code's intrinsic atomic orbitals. A distortion includes any shift of whole layers against each other, which so small a cell can exaggerate.", "the_site_in_the_clean_stack_in_HSE06": {"atoms": [{"atom": "O110", "bonds_angstrom": ["Al 1.721", "Al 1.764", "In 2.131"], "bond_angles_degrees": [108.7, 112.2, 131.8], "iao_charge": -0.9}], "distances_between_its_neighbours_angstrom": [3.14, 3.18, 3.24]}, "band_edges_eV": {"HSE06": {"InAs": {"valence": 0.0, "conduction": 0.25}, "amorphous Al₂O₃": {"valence": -1.88, "conduction": 3.56}}, "HISS": {"InAs": {"valence": 0.0, "conduction": 0.55}, "amorphous Al₂O₃": {"valence": -2.39, "conduction": 4.12}}, "TASK": {"InAs": {"valence": 0.0, "conduction": 0.57}, "amorphous Al₂O₃": {"valence": -1.41, "conduction": 4.71}}, "r²SCAN": {"InAs": {"valence": 0.0, "conduction": -0.02}, "amorphous Al₂O₃": {"valence": -1.3, "conduction": 3.07}}}, "lowest held charges as the Fermi level rises through the gap of InAs": {"HSE06": ["+2"], "HISS": ["+2"], "TASK": ["+2"], "r²SCAN": ["+2"]}, "charge_transition_levels": [{"charges": "+2/+1", "eV": {"HSE06": 1.18, "HISS": 1.22, "TASK": 1.05, "r²SCAN": 0.94}, "against InAs": {"over the conduction edge": ["HSE06", "HISS", "TASK", "r²SCAN"]}, "in_HSE06": {"both_charges_can_be_the_lowest": false, "mass_weighted_distortion_angstrom_root_u": 16.8, "note": "The two charges differ in their bonds, so the distortion and any relaxation energy include that rebonding, which may have a barrier.", "note_on_the_distortion": "Its largest move is Al224's, about 7 Å from the defect, and may be a rearrangement of the stack's own. The atoms within 5 Å of the defect give 11.8 Å√u.", "from the edges of InAs, eV": {"over_valence": 1.18, "under_conduction": -0.94}, "from the edges of amorphous Al₂O₃, eV": {"over_valence": 3.06, "under_conduction": 2.38}, "at the fixed atoms of charge +1": {"vertical_level_eV": -0.18, "relaxation_energy_eV": 1.36}, "eV in a cell of twice the area": 0.86}}, {"charges": "+2/0", "eV": {"HSE06": 0.82, "HISS": 0.92, "TASK": 0.74, "r²SCAN": 0.6}, "against InAs": {"over the conduction edge": ["HSE06", "HISS", "TASK", "r²SCAN"]}, "in_HSE06": {"both_charges_can_be_the_lowest": true, "mass_weighted_distortion_angstrom_root_u": 21.6, "note": "The two charges differ in their bonds, so the distortion and any relaxation energy include that rebonding, which may have a barrier.", "from the edges of InAs, eV": {"over_valence": 0.82, "under_conduction": -0.57}, "from the edges of amorphous Al₂O₃, eV": {"over_valence": 2.7, "under_conduction": 2.74}, "eV in a cell of twice the area": 0.69}}, {"charges": "+1/0", "eV": {"HSE06": 0.45, "HISS": 0.61, "TASK": 0.42, "r²SCAN": 0.25}, "against InAs": {"over the conduction edge": ["HSE06", "HISS", "r²SCAN"], "in the gap": ["TASK"]}, "in_HSE06": {"both_charges_can_be_the_lowest": false, "mass_weighted_distortion_angstrom_root_u": 7.2, "note": "The two charges differ in their bonds, so the distortion and any relaxation energy include that rebonding, which may have a barrier.", "from the edges of InAs, eV": {"over_valence": 0.45, "under_conduction": -0.21}, "from the edges of amorphous Al₂O₃, eV": {"over_valence": 2.33, "under_conduction": 3.11}, "at the fixed atoms of charge +1": {"vertical_level_eV": 1.03, "relaxation_energy_eV": 0.58}, "at the fixed atoms of charge 0": {"vertical_level_eV": -0.12, "relaxation_energy_eV": 0.57}, "eV in a cell of twice the area": 0.53}}], "U = E(q+1) + E(q−1) − 2E(q), in eV, by q": {"+1": {"HSE06": -0.73, "HISS": -0.61, "TASK": -0.63, "r²SCAN": -0.69}}, "charge_states": [{"charge": "+2", "formation_energy_eV": {"HSE06": 2.9, "HISS": 3.14, "r²SCAN": 3.58}, "in_HSE06": {"net_spin_moment_mu_B": 0, "atoms": [{"atom": "Al226", "bonds_angstrom": {"O206": 1.768, "O197": 1.777, "O209": 1.802, "O117": 1.91, "O201": 2.016}, "iao_charge": 1.32, "iao_charge_in_the_clean_stack": 1.38}, {"atom": "Al139", "bonds_angstrom": {"O138": 1.7, "O109": 1.704, "O219": 1.727}, "bond_angles_degrees": [112.0, 122.4, 124.8], "iao_charge": 1.35, "iao_charge_in_the_clean_stack": 1.3}, {"atom": "In6", "bonds_angstrom": {"O104": 2.143, "O109": 2.335, "As15": 2.582, "As14": 2.644}, "bond_angles_degrees": [86.8, 90.2, 105.3, 113.7, 118.1, 144.9], "iao_charge": 0.79, "iao_charge_in_the_clean_stack": 0.82}, {"atom": "O140", "bonds_angstrom": {"Al178": 1.742, "Al176": 1.804, "Al253": 1.837}, "bond_angles_degrees": [96.3, 106.9, 138.0], "iao_charge": -0.91, "iao_charge_in_the_clean_stack": -0.9}, {"atom": "Al224", "bonds_angstrom": {"O230": 1.807, "O149": 1.807, "O131": 1.82, "O208": 1.848, "O235": 2.053}, "iao_charge": 1.33, "iao_charge_in_the_clean_stack": 1.34}, {"atom": "Al160", "bonds_angstrom": {"O125": 1.706, "O202": 1.761, "O201": 1.79, "O242": 1.844}, "bond_angles_degrees": [85.6, 102.8, 107.3, 113.2, 119.3, 124.3], "iao_charge": 1.34, "iao_charge_in_the_clean_stack": 1.32}, {"atom": "O221", "bonds_angstrom": {"Al241": 1.836, "Al161": 1.895, "Al196": 1.953, "Al253": 2.072}, "bond_angles_degrees": [88.5, 90.6, 99.2, 116.3, 125.2, 132.8], "iao_charge": -0.87, "iao_charge_in_the_clean_stack": -0.9}, {"atom": "Al161", "bonds_angstrom": {"O210": 1.808, "O201": 1.819, "O107": 1.828, "O221": 1.895, "O197": 1.928}, "iao_charge": 1.31, "iao_charge_in_the_clean_stack": 1.31}], "distances_across_the_defect_angstrom": {"Al139–In6": 3.42, "Al226–In6": 4.04, "Al226–Al139": 4.31}, "new_bonds_angstrom": {"In6–O109": 2.33, "O107–Al161": 1.83, "H112–Al182": 1.93, "O119–Al251": 2.1, "Al145–O199": 2.26, "Al156–O198": 1.98, "O168–Al193": 2.07, "O181–Al245": 2.02, "O186–Al255": 2.08, "O201–Al226": 2.02, "O206–Al226": 1.77, "O221–Al253": 2.07, "Al224–O235": 2.05}, "broken_bonds_angstrom": {"O140–Al224": 3.21, "Al160–O221": 2.79, "Al161–O206": 2.6, "Al196–O206": 3.08, "O198–Al232": 3.12}, "largest_move_of_a_host_atom_angstrom": {"within 5 Å": 1.25, "beyond": 0.81}, "included_correction_for_periodic_images_eV": 0.23, "near_atoms_angstrom": {"Al139": [-0.82, 1.58, -0.31], "O109": [-1.65, 0.73, 0.91], "In6": [-0.51, -1.12, 1.78], "O197": [1.83, -1.55, -0.82], "O138": [0.57, 2.51, 0.0], "O117": [-0.91, -2.44, -0.87], "Al226": [0.61, -2.13, -1.97], "O219": [-1.41, 1.82, -1.92], "O209": [-0.55, -1.1, -2.89], "As14": [1.09, 0.62, 2.97], "O104": [0.43, -2.98, 1.29], "In1": [2.58, 1.89, 1.15], "Al174": [-1.97, -1.83, -2.13], "O114": [-3.05, -0.65, -1.45], "Al162": [3.28, -0.63, -1.16], "O101": [3.69, 0.2, 0.38], "Al220": [-3.26, 1.0, -2.46], "O201": [1.07, -3.92, -1.16], "Al161": [2.75, -3.24, -1.02], "O206": [1.73, -2.5, -3.29], "As15": [-2.24, -2.36, 3.23], "O210": [4.2, -2.2, -1.33], "O107": [3.26, -4.32, 0.37], "O202": [-0.81, -5.42, -1.32], "Al160": [0.86, -5.56, -1.85], "O242": [2.04, 5.64, -0.86], "O221": [3.47, -4.61, -2.11], "Al178": [-5.51, -1.19, -3.42], "Al253": [5.1, -3.38, -2.47], "O140": [5.21, -2.04, -3.72], "Al241": [3.6, -5.72, -0.66], "O125": [1.35, -5.67, -3.49], "O208": [-4.59, -1.34, -4.87], "Al196": [3.1, -5.18, -3.94], "Al176": [4.44, -2.95, -5.07], "O230": [-3.82, -1.36, -7.14], "O131": [5.82, 0.2, -6.13], "Al224": [-5.5, -1.35, -6.47], "O149": [5.71, -2.84, -6.37], "O235": [-6.05, -1.09, -8.43]}}, "change of HSE06's formation energy in a cell of twice the area, eV": 0.23, "higher_forms_without_the_electronic_search": {"r²SCAN": [{"eV_higher": 0.46, "net_spin_moment_mu_B": 0, "new_bonds_angstrom": {"In5–O124": 2.48, "In6–O109": 2.3, "O107–Al161": 1.86, "O186–Al255": 2.17, "O201–Al226": 1.93, "O206–Al226": 1.82}, "broken_bonds_angstrom": {"Al161–O206": 2.37, "Al196–O206": 2.75}}, {"eV_higher": 0.85, "net_spin_moment_mu_B": 0, "new_bonds_angstrom": {"In6–O109": 2.24, "O104–Al226": 1.83, "Al151–O227": 2.15, "Al156–O198": 1.97, "Al174–O177": 2.05, "O201–Al226": 1.94, "Al224–O235": 2.13}, "broken_bonds_angstrom": {"O104–Al248": 3.13, "O140–Al224": 2.96, "Al156–O177": 2.88, "O198–Al232": 2.85}}, {"eV_higher": 0.89, "net_spin_moment_mu_B": 0, "new_bonds_angstrom": {"In6–O109": 2.22, "O104–Al226": 1.84, "O107–Al161": 2.07, "Al151–O227": 2.14, "Al156–O198": 1.97, "Al174–O177": 2.09, "O201–Al226": 1.9}, "broken_bonds_angstrom": {"O104–Al248": 3.11, "Al154–O230": 2.37, "Al156–O177": 2.84, "O198–Al232": 2.8}}]}}, {"charge": "+1", "formation_energy_eV": {"HSE06": 4.08, "HISS": 4.36, "r²SCAN": 4.53}, "in_HSE06": {"net_spin_moment_mu_B": 1, "atoms": [{"atom": "Al226", "bonds_angstrom": {"O197": 1.783, "O209": 1.801, "O206": 1.804, "O201": 1.923, "O117": 1.928}, "iao_charge": 1.32, "iao_charge_in_the_clean_stack": 1.38}, {"atom": "Al139", "bonds_angstrom": {"O109": 1.687, "O138": 1.728, "O219": 1.769}, "bond_angles_degrees": [109.7, 120.7, 122.1], "iao_charge": 1.24, "iao_charge_in_the_clean_stack": 1.3}, {"atom": "In6", "bonds_angstrom": {"O104": 2.129, "As15": 2.691, "As14": 2.745}, "bond_angles_degrees": [84.4, 100.3, 114.9], "iao_charge": 0.58, "iao_charge_in_the_clean_stack": 0.82}, {"atom": "Al161", "bonds_angstrom": {"O210": 1.839, "O201": 1.847, "O107": 1.855, "O221": 1.857, "O197": 1.965}, "iao_charge": 1.31, "iao_charge_in_the_clean_stack": 1.31}, {"atom": "O206", "bonds_angstrom": {"Al153": 1.733, "Al226": 1.804}, "bond_angles_degrees": [117.6], "iao_charge": -0.91, "iao_charge_in_the_clean_stack": -0.9}, {"atom": "Al196", "bonds_angstrom": {"O141": 1.809, "O221": 1.854, "O119": 1.925, "O125": 1.942, "O187": 1.981}, "iao_charge": 1.35, "iao_charge_in_the_clean_stack": 1.32}], "distances_across_the_defect_angstrom": {"Al139–In6": 3.07, "Al226–In6": 3.67, "Al226–Al139": 4.48}, "new_bonds_angstrom": {"O107–Al161": 1.86, "O186–Al255": 2.15, "O201–Al226": 1.92, "O206–Al226": 1.8}, "broken_bonds_angstrom": {"Al161–O206": 2.45, "Al196–O206": 2.73}, "largest_move_of_a_host_atom_angstrom": {"within 5 Å": 1.35, "beyond": 0.87}, "hirshfeld_spins": {"In6": 0.32, "Al139": 0.15, "As14": 0.12, "O109": 0.06}, "hyperfine_couplings_MHz": [{"atom": "In6", "isotope": "In-115", "isotropic": 3396.5, "principal_values": [3300.2, 3309.2, 3580.2]}, {"atom": "As14", "isotope": "As-75", "isotropic": 253.2, "principal_values": [210.8, 215.7, 333.2]}, {"atom": "Al139", "isotope": "Al-27", "isotropic": 102.3, "principal_values": [94.3, 94.7, 117.8]}, {"atom": "O109", "isotope": "O-17", "isotropic": -61.8, "principal_values": [-78.5, -53.6, -53.4]}], "localised_orbitals": [{"eV": -0.11, "spin": "up", "filling": 1.0, "share_on_the_near_atoms": 0.68, "largest_shares": {"In6": 0.24, "As14": 0.14, "Al139": 0.12, "O109": 0.06}}, {"eV": 1.01, "spin": "down", "filling": 0.0, "share_on_the_near_atoms": 0.42, "largest_shares": {"In6": 0.17, "As14": 0.07, "Al139": 0.06, "As15": 0.03}}], "included_correction_for_periodic_images_eV": 0.08, "near_atoms_angstrom": {"In6": [-0.33, -1.05, 1.37], "Al139": [-0.82, 1.59, -0.13], "O138": [0.62, 2.5, 0.15], "O109": [-1.95, 1.31, 1.09], "O197": [1.86, -1.6, -0.92], "O117": [-0.98, -2.52, -0.87], "O219": [-1.33, 1.78, -1.81], "Al226": [0.58, -2.26, -1.97], "As14": [1.06, 0.67, 3.0], "O209": [-0.58, -1.27, -2.94], "O104": [0.44, -3.03, 1.28], "In1": [2.55, 1.86, 1.17], "O114": [-3.03, -0.67, -1.43], "Al174": [-2.01, -1.91, -2.14], "Al162": [3.28, -0.64, -1.23], "O101": [3.68, 0.17, 0.32], "Al220": [-3.05, 1.06, -2.38], "O201": [1.02, -3.93, -1.14], "As15": [-2.07, -2.09, 3.14], "Al161": [2.76, -3.32, -1.21], "O206": [1.7, -2.68, -3.32], "O210": [4.17, -2.22, -1.64], "Al153": [1.84, -1.55, -4.63], "O107": [3.33, -4.28, 0.28], "O221": [3.08, -4.93, -2.1], "O125": [1.0, -5.72, -3.5], "Al196": [2.79, -5.11, -3.92], "O119": [4.45, -4.13, -3.86], "O141": [2.9, 5.34, -4.28], "O187": [2.88, -4.12, -5.63]}}, "change of HSE06's formation energy in a cell of twice the area, eV": -0.09, "higher_forms_without_the_electronic_search": {"r²SCAN": [{"eV_higher": 0.57, "net_spin_moment_mu_B": 1, "new_bonds_angstrom": {"In6–O109": 2.31, "O104–Al226": 1.86, "Al151–O227": 2.15, "Al156–O198": 1.97, "Al174–O177": 2.08, "O201–Al226": 2.03, "Al224–O235": 2.16}, "broken_bonds_angstrom": {"O104–Al248": 2.92, "O140–Al224": 2.96, "Al156–O177": 2.87, "O198–Al232": 2.85}}, {"eV_higher": 0.88, "net_spin_moment_mu_B": 1, "new_bonds_angstrom": {"In6–O109": 2.25, "O104–Al226": 1.85, "O186–Al255": 2.27}, "broken_bonds_angstrom": {"O104–Al248": 2.93}}]}}, {"charge": "0", "formation_energy_eV": {"HSE06": 4.54, "HISS": 4.98, "r²SCAN": 4.78}, "in_HSE06": {"net_spin_moment_mu_B": 0, "atoms": [{"atom": "Al226", "bonds_angstrom": {"O206": 1.793, "O197": 1.794, "O209": 1.806, "O201": 1.92, "O117": 1.922}, "iao_charge": 1.32, "iao_charge_in_the_clean_stack": 1.38}, {"atom": "Al139", "bonds_angstrom": {"O109": 1.686, "O138": 1.758, "O219": 1.813, "In6": 2.745}, "bond_angles_degrees": [87.4, 106.1, 106.7, 116.3, 116.6, 123.3], "iao_charge": 1.09, "iao_charge_in_the_clean_stack": 1.3}, {"atom": "In6", "bonds_angstrom": {"O104": 2.145, "Al139": 2.745, "As15": 2.901, "As14": 2.925}, "bond_angles_degrees": [76.9, 82.2, 84.2, 107.2, 116.3, 165.0], "iao_charge": 0.48, "iao_charge_in_the_clean_stack": 0.82}, {"atom": "Al161", "bonds_angstrom": {"O107": 1.841, "O210": 1.844, "O201": 1.847, "O221": 1.85, "O197": 1.951}, "iao_charge": 1.31, "iao_charge_in_the_clean_stack": 1.31}, {"atom": "O206", "bonds_angstrom": {"Al153": 1.729, "Al226": 1.793}, "bond_angles_degrees": [116.9], "iao_charge": -0.91, "iao_charge_in_the_clean_stack": -0.9}, {"atom": "Al196", "bonds_angstrom": {"O141": 1.819, "O221": 1.857, "O119": 1.917, "O125": 1.937, "O187": 2.008}, "iao_charge": 1.34, "iao_charge_in_the_clean_stack": 1.32}], "distances_across_the_defect_angstrom": {"Al139–In6": 2.75, "Al226–In6": 3.36, "Al226–Al139": 4.51}, "new_bonds_angstrom": {"In6–Al139": 2.75, "O107–Al161": 1.84, "O186–Al255": 2.13, "O201–Al226": 1.92, "O206–Al226": 1.79}, "broken_bonds_angstrom": {"Al161–O206": 2.54, "Al196–O206": 2.66}, "largest_move_of_a_host_atom_angstrom": {"within 5 Å": 1.46, "beyond": 0.83}, "localised_orbitals": [{"eV": -0.04, "spin": "both", "filling": 1.0, "share_on_the_near_atoms": 0.63, "largest_shares": {"In6": 0.2, "As14": 0.18, "Al139": 0.1, "O109": 0.04}}], "included_correction_for_periodic_images_eV": -0.01, "near_atoms_angstrom": {"In6": [-0.21, -0.99, 0.92], "Al139": [-0.81, 1.49, -0.11], "O138": [0.61, 2.49, 0.13], "O197": [1.84, -1.67, -0.98], "O109": [-2.02, 1.6, 1.06], "O219": [-1.32, 1.75, -1.83], "O117": [-0.98, -2.61, -0.95], "Al226": [0.57, -2.35, -2.04], "As14": [0.99, 0.63, 3.04], "O104": [0.45, -3.01, 1.21], "In1": [2.47, 1.83, 1.19], "O209": [-0.58, -1.33, -2.99], "O114": [-3.03, -0.71, -1.45], "Al174": [-2.02, -1.94, -2.17], "Al162": [3.26, -0.68, -1.24], "O101": [3.64, 0.13, 0.31], "Al220": [-3.04, 1.04, -2.38], "As15": [-1.94, -1.95, 3.04], "O201": [1.03, -3.99, -1.16], "Al161": [2.77, -3.37, -1.18], "O206": [1.68, -2.75, -3.39], "O210": [4.16, -2.25, -1.64], "Al153": [1.84, -1.58, -4.65], "O107": [3.31, -4.3, 0.31], "O221": [3.13, -4.95, -2.08], "O125": [1.01, -5.74, -3.49], "Al196": [2.8, -5.11, -3.9], "O119": [4.46, -4.15, -3.87], "O141": [2.9, 5.33, -4.28], "O187": [2.9, -4.13, -5.65]}}, "change of HSE06's formation energy in a cell of twice the area, eV": -0.02, "higher_forms_without_the_electronic_search": {"r²SCAN": [{"eV_higher": 0.79, "net_spin_moment_mu_B": 0, "new_bonds_angstrom": {"In6–Al226": 2.8, "Al139–Al226": 2.84, "O186–Al255": 2.21}}]}}], "to_add_to_HSE06's_formation_energies_eV": {"with O from amorphous Al₂O₃ that is in equilibrium with the element Al": -5.0}, "agreement_of_the_functionals": {"formation_energies_of_one_sign": "3 of 3"}, "run_times": ["r²SCAN relaxation in our DFT code, 12 runs (255 to 256 atoms): 126 to 1,243 s each on 16 vCPUs (AMD EPYC, AMD EPYC 9755, Intel Xeon 6975P-C, Intel Xeon Platinum 8488C).", "search of the defect's forms with the learned potential PET-MAD, 2 runs (255 atoms): 222 to 484 s each on 16 vCPUs (AMD EPYC, Intel Xeon).", "r²SCAN single point with a search for lower states in our DFT code (256 atoms): 169 s on 32 vCPUs (Intel Xeon).", "r²SCAN rough single points on the proposed forms in our DFT code, 7 runs (255 atoms): 44 to 236 s each on 16 vCPUs (AMD EPYC, AMD EPYC 9755, Intel Xeon, Intel Xeon 6975P-C).", "r²SCAN relaxation in our DFT code, 11 runs (255 to 256 atoms): 14 to 34 s each on one H100.", "relaxations with a learned potential, and not DFT, 6 runs (255 atoms): 6 to 18 s each on one shared H100.", "r²SCAN single point with a search for lower states in our DFT code, 4 runs (255 atoms): 14 to 20 s each on one H100.", "HSE06 relaxation in our DFT code, 7 runs (255 to 511 atoms): 21 to 165 s each on one H100.", "HSE06 single point with a search for lower states in our DFT code (256 atoms): 52 s on one H200.", "HSE06 single point with a search for lower states in our DFT code, 6 runs (255 atoms): 49 to 70 s each on one H100.", "HISS single point with a search for lower states in our DFT code, 3 runs (255 atoms): 63 to 64 s each on one H100.", "HISS single point with a search for lower states in our DFT code (256 atoms): 79 s on one H200.", "TASK single point with a search for lower states in our DFT code, 3 runs (255 atoms): 15 to 18 s each on one H100.", "TASK single point with a search for lower states in our DFT code (256 atoms): 122 s on 32 vCPUs (AMD EPYC).", "HSE06 relaxation in our DFT code (512 atoms): 60 s on one H200."]}